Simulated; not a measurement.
{"formula": "AuZnSn2", "space_group": "R3m", "property": "optical response and colour of a metal", "method": {"name": "r²SCAN", "program": "dft", "known_error": "In our tests on 21 metals, its reflectance near 633 nm missed the measured one by 4 percentage points in the median, but by 19 to 28 in copper, TiN and AuAl₂, and in an earlier test by 38 in VN."}, "notes": ["The spectrum is that of independent particles, without local fields or spin–orbit coupling. The free electrons' damping isn't calculated, but taken as 0.1 eV. The transitions between bands are smeared by 0.1 eV, and their lifetimes, which would smooth peaks and dips, are left out.", "A reflectance is a flat surface's at normal incidence, and the colour is that of its mirror reflection in daylight. They and ε are means over polarisations. The film is free-standing and has that mean ε, and the sunlight is AM1.5G. The sphere is far smaller than the wavelength, and a value for a range is a mean over photon energy. The dip is the lowest clear local minimum from 390 to 750 nm, and its place is only rough.", "r²SCAN puts the filled d bands of Au too high, so any transitions from them begin too low, in a true metal by some tenths of an eV.", "The lowest plasmon is taken as the first energy at which ε₁ rises through zero with an ε₂ under 2, or under 5 if that zero is sharp. The strongest peak of energy loss can lie far higher. Over 8 eV ε₁ often grazes zero, so the plasmon can be many eV wide, and another zero could have counted. Its energy hasn't been tested against measurement.", "The remaining notes are on the crystal's structure and ground state.", "r²SCAN puts grey tin, the reference for Sn, about 0.1 eV per atom too far below white tin, the metal (against the real difference in Mehl et al., arXiv:2010.07168). So a metal's formation energy can be about 0.1 eV too high for each Sn atom, as our fit to measured intermetallics also finds, with a wide scatter. That changes its energy above the hull only where elemental Sn is a competing phase."], "values": {"unscreened_plasma_energy_of_free_electrons_eV": 8.08, "polarisation_of_plasmon_and_onset": "none, as they are those of the mean ε", "lowest_plasmon_eV": 12.1, "interband_onset_eV": null, "reflectance_percent": {"450 nm": 77, "550 nm": 73, "633 nm": 73, "650 nm": 72}, "permittivity_at_633_nm": {"ε1": -20, "ε2": 28}, "dip_in_reflectance": {"wavelength_nm": 690, "reflectance_percent": 71}, "interband_ε2": {"0.5 eV": 62, "0.75 eV": 29, "1 eV": 36, "1.25 eV": 38, "1.5 eV": 26, "2 eV": 26, "3 eV": 10, "5 eV": 3.3}, "plasmonic_quality_−ε1/ε2_at_633_nm": 0.71, "colour_CIELAB": {"L*": 88, "a*": 2, "b*": -3, "C*": 3}, "sunlight_absorbed_by_an_opaque_piece_percent": 22, "daylight_through_a_10_nm_film_percent": 15, "width_of_hyperbolic_range_eV": 0.0, "absorption_of_a_small_sphere_in_water_um2_per_um3": {"400 to 700 nm": 8.6, "700 to 1350 nm": 2.9}, "mean_interband_ε2_from_800_to_2500_nm": 35}, "structure": {"cell": {"a": 4.23, "c": 17.775}, "sites": [["Au", "3a", 0, 0, 0], ["Zn", "3a", 0, 0, 0.2849], ["Sn", "3a", 0, 0, 0.5408], ["Sn", "3a", 0, 0, 0.7474]], "relaxed_in": "r²SCAN", "starting_structure": "a calculated one from the Alexandria database"}, "ground_state": {"method": "r²SCAN", "program": "dft", "energy_above_hull_meV_per_atom": 144, "magnetic_order": "none"}, "notes_on_the_results": {"notes": ["With the transitions between bands, the lowest plasmon lies at 12.10 eV, where the mean ε₁ rises through zero and ε₂, with the free electrons' part, is 0.87.", "Up to 8 eV, the mean ε₂ of the transitions between bands has a local peak of 42 at 1.1 eV. It is already over 1 at 0.3 eV, the lowest energy that is looked at, so no onset is given. A clear window, in which it stays under 1 just above the plasmon, is looked for only where the plasmon lies under 5 eV.", "At 633 nm, by axis, ε is −14 + 25i across c and −31 + 33i along c. Depending on the polarisation, it reflects 69% across c and 79% along c, a contrast of 11 points by the unrounded values.", "The absorption of a small sphere of it in water has no strong, clear peak between 0.5 and 5 eV, but rises to 152 μm² per μm³ by 5 eV. The sphere's plasmon needs ε₁ near −3.5 and a small ε₂.", "The remaining notes are on the crystal's structure and ground state.", "The crystal's relaxation began in space group Cm with 4 atoms in the primitive cell, and ended within 0.03 Å of the higher symmetry of space group R3m."]}, "run_times": {"this_property": ["r²SCAN single point with independent-particle optics (4 atoms, 600 k-points, 58 bands, k·p interpolation between the k-points): 3.8 min on 4 vCPUs (Intel Xeon)."]}}